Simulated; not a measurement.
{"formula": "ZnInGaTe3S", "space_group": "P1", "property": "surface energy and band edges", "of": {"face": "(0 1 -1)", "terminations": ["Zn, with S at 0.50 Å beneath it as cut", "Te, with Ga at 0.76 Å beneath it as cut"]}, "method": {"name": "r²SCAN+rVV10 on a slab", "program": "dft"}, "notes": ["The cut breaks 5.1 Zn–Te (2.65 Å) and 2.6 Ga–S (2.31 Å) bonds per nm², for the two new faces together.", "The slab's two sides differ, so its energy and stress are their means, and any pair of numbers is in the order of the terminations.", "The slab is bare and stoichiometric. A learned potential (PET-OMat) chose its cut.", "The values leave out spin–orbit coupling.", "The remaining notes are on the crystal's structure and ground state.", "The gap in r²SCAN+rVV10 is typically 20 to 30% too narrow, by our tests.", "With spin–orbit coupling a gap in r²SCAN+rVV10 is usually too narrow, so it needn't be nearer the real one than the gap without."], "caution": "Some of these results are doubtful; see the notes after them.", "structure": {"cell": {"a": 5.995, "b": 6.001, "c": 7.109, "alpha": 113.42, "beta": 114.85, "gamma": 91.76}, "sites": [["Zn", "1a", 0, 0, 0], ["In", "1a", 0.4643, 0.4659, 0.9935], ["Ga", "1a", 0.6971, 0.2379, 0.473], ["Te", "1a", 0.0894, 0.6189, 0.7099], ["Te", "1a", 0.581, 0.062, 0.7119], ["Te", "1a", 0.8795, 0.8778, 0.2706], ["S", "1a", 0.3517, 0.3422, 0.2478]], "relaxed_in": "r²SCAN+rVV10", "starting_structure": "a calculated one from the Open Quantum Materials Database", "slab": {"atoms": 28, "thickness_A": 21.2, "surface_cell": {"a": 6.0, "b": 7.11, "gamma": 113.4}}}, "values": {"mean_surface_energy_J_per_m2": null, "ionisation_energy_eV": null, "electron_affinity_eV": null}, "ground_state": {"method": "r²SCAN+rVV10", "program": "dft", "energy_above_hull_meV_per_atom": 39, "magnetic_order": "none"}, "notes_on_the_results": {"notes": ["As cut, the slab has an electric field inside, from a polar cut or from charge that passes between its sides, and it wasn't relaxed. Another termination of this face needn't have one. Such a field tilts a slab's levels, and makes its energy depend on its thickness. So its figures are unreliable, and none is given as a value."], "on_the_method": {"known_error": "None applies, since it gives no value."}}, "run_times": {"this_property": ["The learned potential PET-OMat, first guess at the structure, which DFT may not use (7 atoms): 13 s on 4 vCPUs (Intel Xeon).", "The learned potential PET-OMat, screening and relaxations of candidate slabs, 6 runs (at most 128 atoms): from 55 s (1 face) to 3.3 min (13 faces) on 16 vCPUs (AMD EPYC), summing to 9.3 min.", "r²SCAN+rVV10 single point, 36 runs: from 8 s (14 atoms, 40 k-points) to 3.8 min (56 atoms, 50 k-points, cell with vacuum) on 16 vCPUs (AMD EPYC), summing to 38 min.", "r²SCAN+rVV10 single point, 5 runs (7 atoms): from 10 s to 15 s (both of those: 60 k-points) on 4 vCPUs, summing to 61 s.", "r²SCAN+rVV10 relaxation in a fixed cell, 2 runs (6 k-points, cell with vacuum): 52 s (42 atoms, 7 steps) and 1.7 min (56 atoms, 9 steps) on 16 vCPUs (AMD EPYC).", "r²SCAN+rVV10 single point with band energies (56 atoms, 8 k-points, bands at 17 k-points, cell with vacuum): 1.9 min on 16 vCPUs (AMD EPYC).", "r²SCAN+rVV10 single point with band energies, 2 runs (7 atoms, bands at 1 k-point): 12 s (45 k-points) and 21 s (100 k-points) on 4 vCPUs (AMD EPYC).", "HSE06 single point with band energies (7 atoms, 100 k-points, bands at 4 k-points): 26 s on 16 vCPUs (AMD EPYC).", "HSE06 single point (42 atoms, 4 k-points, cell with vacuum): 1.9 min on 16 vCPUs (AMD EPYC).", "Together these used 15 vCPU-hours.", "These runs were for 11 cuts of its faces together."]}}